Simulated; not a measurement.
{"formula": "La2PdCu", "space_group": "Amm2", "property": "surface energy and work function", "of": {"face": "(0 1 1)", "terminations": ["La, with Pd at 1.09 Å beneath it as cut", "La, with Cu at 1.09 Å beneath it as cut"]}, "method": {"name": "r²SCAN on a slab", "program": "dft", "known_error": "In our r²SCAN tests, work functions were 0.2 eV too low on average and up to 0.7 (37 faces of 16 crystals), and five elements' mean surface energies within 21% of measurement; compounds' are untested."}, "notes": ["The surface stress is rough: in our test on one face of a metal, it went from 0.8 to 1.9 N/m with the mesh and the thickness.", "The slab's two sides differ, so its energy and stress are their means, and any pair of numbers is in the order of the terminations.", "The slab is bare and stoichiometric. A learned potential (PET-OMat) chose its cut and starting positions, from which r²SCAN relaxed it, with its middle held. A reconstruction may have been missed, and no other thickness was tried."], "structure": {"cell": {"a": 4.638, "b": 3.982, "c": 11.05}, "sites": [["La", "2a", 0, 0, 0], ["La", "2b", 0.5, 0, 0.2704], ["Pd", "2a", 0, 0, 0.7096], ["Cu", "2b", 0.5, 0, 0.56]], "relaxed_in": "r²SCAN", "starting_structure": "a calculated one from the Open Quantum Materials Database", "slab": {"atoms": 16, "thickness_A": 15.0, "surface_cell": {"a": 4.64, "b": 5.87, "gamma": 90.0}}}, "values": {"mean_surface_energy_J_per_m2": 1.05, "work_function_eV": [2.38, 2.34], "mean_tensile_surface_stress_averaged_over_directions_N_per_m": 1.4, "outer_atoms_move_out_from_slab_middle_A": [{"La": -0.15}, {"La": -0.18}]}, "ground_state": {"method": "r²SCAN", "program": "dft", "energy_above_hull_meV_per_atom": 16, "magnetic_order": "none"}, "notes_on_the_results": {"notes": ["The cut breaks 22.0 La–La (3.78 to 3.98 Å), 11.0 La–Cu (3.06 to 3.13 Å) and 11.0 La–Pd (3.05 to 3.13 Å) bonds per nm², for the two new faces together.", "Another cut of this face gives 1.05 J/m², as the mean of its two sides."]}, "run_times": {"this_property": ["The learned potential PET-OMat, first guess at the structure, which DFT may not use (4 atoms): 7 s on 4 vCPUs (AMD EPYC).", "The learned potential PET-OMat, screening and relaxations of candidate slabs, 3 runs (at most 112 atoms): from 28 s (1 face) to 89 s (13 faces) on 16 vCPUs, summing to 2.7 min.", "r²SCAN relaxation in a fixed cell, 4 runs (cell with vacuum): from 34 s (12 atoms, 80 k-points, 5 steps) to 5.1 min (32 atoms, 32 k-points, 6 steps) on 16 vCPUs (Intel Xeon), summing to 7.3 min.", "r²SCAN single point, 5 runs: from 40 s (12 atoms, 168 k-points, cell with vacuum) to 2.4 min (32 atoms, 60 k-points, cell with vacuum) on 16 vCPUs (Intel Xeon), summing to 6.0 min.", "r²SCAN single point, 3 runs (4 atoms): from 61 s (14×14×14 k-mesh) to 1.8 min (2,016 k-points) on 4 vCPUs (Intel Xeon), summing to 4.2 min.", "Together these used 4.6 vCPU-hours.", "These runs were for 4 cuts of its faces together."]}}